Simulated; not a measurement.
{"formula": "TiNi3", "space_group": "P6_3/mmc", "property": "the elastic constants, and the bulk, shear and Young's moduli, in HSE06+D3", "method": {"name": "small strains in HSE06, starting from the crystal as relaxed in HSE06+D3", "program": "dft", "run_in": "HSE06+D3", "as_run": ["The DFT code strained the relaxed crystal in HSE06+D3. Its stresses are corrected for a coarse k-mesh by runs of r²SCAN+rVV10. r²SCAN+rVV10 has next to no gap there, so a second coarse mesh checks that correction."], "in_general": "The crystal is relaxed in HSE06, with D3 dispersion if its ground state is in HSE06+D3 or has layers, chains or molecules, and strained slightly along each independent direction, in its magnetic order. Each cell's atoms are relaxed on a coarse k-mesh, and r²SCAN's change of stress on a fine one corrects for that, except in magnetic, correlated or nearly gapless insulators. The moduli are Hill's means at 0 K. The DFT code relaxes the crystal and each strained cell's atoms, and gives the stresses. Our own scripts combine them and fit the constants.", "caveats": ["Those differ slightly, which adds to the error of any difference between the runs, and can by itself fail a check."]}, "notes": ["The DFT code strained the relaxed crystal in HSE06+D3. Its stresses are corrected for a coarse k-mesh by runs of r²SCAN+rVV10. r²SCAN+rVV10 has next to no gap there, so a second coarse mesh checks that correction."], "structure": {"cell": {"a": 4.959, "c": 8.118}, "sites": [["Ti", "2a", 0, 0, 0], ["Ti", "2c", "1/3", "2/3", 0.25], ["Ni", "6g", 0.5, 0, 0], ["Ni", "6h", 0.8289, 0.6578, 0.25]], "relaxed_in": "HSE06+D3", "starting_structure": "a measured one from the Crystallography Open Database"}, "values": {"bulk_modulus_in_HSE06+D3_in_GPa": 240, "shear_modulus_in_HSE06+D3_in_GPa": 124, "Young's_modulus_in_HSE06+D3_in_GPa": 318}, "notes_on_the_results": {"notes": ["Elastic constants in GPa (atoms relaxed under strains of about 2%, x along a and y in the plane of a and b): C₁₁ = 423, C₁₂ = 159, C₁₃ = 138, C₃₃ = 446, C₄₄ = 105.", "A polycrystal, by Hill's mean: bulk modulus 240 GPa, shear modulus 124 GPa, Young's modulus 318 GPa, Poisson's ratio 0.28.", "With 48 k-points on the coarse mesh in place of 32, the bulk and shear moduli are 240 and 125 GPa, and single strains' stiffnesses move by up to 2%.", "Held at HSE06+D3's lattice and not its own, and with its atoms relaxed, r²SCAN+rVV10 gives a bulk modulus of 266 GPa and a shear modulus of 126 GPa."], "on_the_method": {"caveats": ["With 48 k-points on the coarse mesh in place of 32, the bulk and shear moduli are 240 and 125 GPa, and single strains' stiffnesses move by up to 2%."]}}, "run_times": {"this_calculation": ["r²SCAN+rVV10 relaxation in a fixed cell for the elastic constants, 5 runs (16 atoms, 1,008 k-points): from 31 s (3 steps) to 2.5 min (4 steps) on 16 vCPUs, summing to 6.8 min.", "HSE06+D3 relaxation in a fixed cell for the elastic constants, 4 runs (16 atoms, 32 k-points): from 85 s (3 steps) to 5.0 min (5 steps) on 16 vCPUs (Intel Xeon), summing to 11 min.", "r²SCAN+rVV10 single point for the elastic constants, 8 runs (16 atoms): from 7 s to 11 s (both of those: 48 k-points) on 4 vCPUs, summing to 76 s.", "r²SCAN+rVV10 single point for the elastic constants, 4 runs (16 atoms, 1,008 k-points): 9 s to 1.7 min each on 16 vCPUs, summing to 3.4 min.", "HSE06+D3 single point for the elastic constants, 4 runs (16 atoms, 48 k-points): 39 s to 2.2 min each on 16 vCPUs, summing to 5.1 min.", "Together these used 7.2 vCPU-hours."]}}